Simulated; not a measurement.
{"formula": "CaMg3SiN4", "space_group": "I4_1/a", "property": "point defect", "of": {"defect": "Mg vacancy", "site": ["Mg", "16f", 0.0155, 0.0886, 0.0605]}, "method": {"name": "r²SCAN supercell at one k-point, searched from several starting structures in PBEsol, corrected for its size, and set against HSE06's band edges", "program": "VASP 6.6.1, with our DFT code for the band edges and the permittivity, our DFT code for the search for higher spins, and pydefect 0.10.1 for the correction", "known_error": "This sort of defect wasn't checked systematically, but donors' levels deeper than 0.1 eV were 0.4 eV from measured ones on average, and anion vacancies' 0.6 eV, and localised holes were up to 0.8 eV too deep; formation energies were 0.5 eV off for Schottky and Frenkel pairs, nearly all in halides, and a like calculation of neutral oxygen vacancies was 0.8 eV off."}, "notes": ["At a charge of 0 or above, the vacancy's holes can bond the anions around it in many ways. So further starting structures brought those anions together, or moved one towards the empty site. The most promising new structures, if any, were also relaxed in r²SCAN, and count where it finds them clearly lower. A still lower one isn't ruled out.", "The remaining notes are on the crystal's structure and ground state.", "The gap in r²SCAN is typically 20 to 30% too narrow, by our tests."], "caution": "Some of these results are doubtful; see the notes after them.", "structure": {"origin_choice": 2, "cell": {"a": 11.376, "c": 13.413}, "sites": [["Ca", "16f", 0.2255, 0.0148, 0.4037], ["Mg", "16f", 0.0067, 0.3841, 0.3221], ["Mg", "16f", 0.0155, 0.0886, 0.0605], ["Mg", "16f", 0.0294, 0.094, 0.5612], ["Si", "16f", 0.0399, 0.0693, 0.8032], ["N", "16f", 0.0398, 0.3992, 0.9137], ["N", "16f", 0.0539, 0.4289, 0.699], ["N", "16f", 0.0877, 0.4226, 0.1843], ["N", "16f", 0.0992, 0.42, 0.4537]], "relaxed_in": "r²SCAN", "starting_structure": "a measured one from the Crystallography Open Database"}, "values": {"host_band_gap_eV": 3.7, "stable_charges": null, "transition_levels": [{"charges": "+4/+3", "above_valence_band_eV": null, "below_conduction_band_eV": null}, {"charges": "+3/+2", "above_valence_band_eV": null, "below_conduction_band_eV": null}, {"charges": "+2/-1", "above_valence_band_eV": null, "below_conduction_band_eV": null}, {"charges": "-1/-2", "above_valence_band_eV": 1.43, "below_conduction_band_eV": 2.28, "kind": "hole localised at the defect"}], "formation_energy_with_fermi_level_at_valence_band_top_eV": {"+4": 1.65, "+3": null, "+2": 2.3, "+1": 3.44, "-1": 4.97, "-2": 6.39}, "formation_energy_with_fermi_level_in_mid_gap_eV": 2.69, "growth_for_these_energies": {"favours_the_defect": "most", "chemical_potentials_from_elements_at_0_K_eV": {"Mg": -0.98}, "in_equilibrium_with": ["N₂ gas at 1000 K and 1 bar", "solid MgSiN₂ from the Materials Project", "solid Ca₄MgSi₂N₆ (structure by analogy)"]}, "opposite_growth": {"chemical_potentials_from_elements_at_0_K_eV": {"Mg": 0.0}, "in_equilibrium_with": ["elemental Mg"], "adds_to_formation_energy_eV": 0.97}, "unpaired_electrons": {"+4": 0, "+3": 1, "+2": 2, "-1": 1, "-2": 0}, "capture_of_a_carrier": {"charge_before": -1, "captures": "electron", "zero_phonon_line_eV": 2.28, "relaxation_energy_eV": 0.67, "mean_phonon_energy_meV": 67, "huang_rhys_factor": 10.0, "classical_barrier_to_nonradiative_capture_eV": 0.96, "emission_peak_if_radiative_eV": 1.6, "emission_width_at_300_K_eV": 0.54}}, "ground_state": {"method": "r²SCAN", "program": "our DFT code", "energy_above_hull_meV_per_atom": 0, "magnetic_order": "none"}, "notes_on_the_results": {"notes": ["Charges from +4 to −2 were calculated, in a supercell of 72 atoms whose images lie 10.5 Å apart. There, at one mean-value k-point, away from Γ, VASP relaxed 42 defect structures with PBEsol, and then, with r²SCAN, the best at each charge that the defect held. A relaxation stops, often at its first step in the second functional, once it is predicted to gain under 4 meV more in the first or 8 meV in the second, and that gain is counted. One that runs out of steps may have up to 50 meV left. The size correction (after Kumagai and Oba) uses a static permittivity of 12.6 to 15.0 by axis. Of three sites it is on the one that is lowest at a charge of −2, by 0.55 and 0.64 eV in PBEsol. Its other charges were started only there, and on another site its levels may differ.", "Aligned by the mean electrostatic potential, HSE06's valence-band top lies 0.58 eV below r²SCAN's, and its conduction-band bottom 0.02 eV above r²SCAN's, whose gap is 3.10 eV with the supercell's settings. Unless it is said below, a deep level stays put while those edges move, so its depth changes by that edge's shift.", "The level (+2/−1) isn't settled, since if the localised hole comes out too deep, it comes out too near the valence band. The crossing (+2/−2) doesn't depend on that, and lies 1.02 eV above the valence-band top. At the level (−1/−2) the hole is localised on a single N (one with 2 Ca, 2 Mg and 1 Si neighbours). Its energy is taken from the orbital that it empties, in the distorted cell with that orbital filled, since r²SCAN would spread it out, and moves with the valence-band top from r²SCAN to HSE06.", "At a charge of −2, its 4 nearest N (at first 1.97 to 2.20 Å away) move by up to 0.3 Å outwards. At a charge of +2, with two unpaired electrons and 83% of the atoms' spin on two N, one N atom nearby moves 2.0 Å, and then has 1 N at 1.29 Å. At a charge of +3, with one unpaired electron and 79% of the atoms' spin on two N, one N atom nearby moves 1.9 Å, and then has 1 N at 1.20 Å. At a charge of +4, one N atom nearby moves 1.7 Å, into the empty site, and then has 2 N at 1.30 to 1.38 Å, while one other N atom moves 1.6 Å towards the site. At a charge of −1 the defect has the localised hole. 56% of its orbital is on one N, with 22% in all on two more N nearby. The first N's bond to Si, of 1.73 Å, lengthens by 0.02 Å, its 2 bonds to Mg, of 1.95 to 2.07 Å, lengthen by between 0.05 and 0.08 Å, and its 2 bonds to Ca, of 2.41 to 2.91 Å, lengthen by between 0.10 and 0.30 Å.", "Where a closed shell's last filled and first empty orbitals lay close in energy and were at least partly localised, our DFT code relaxed it in r²SCAN both without spin and as a triplet. For the charge of +2, where they lay 0.55 eV apart, the triplet was then relaxed in VASP too, and there it lies 0.29 eV lower than the closed shell, and so takes its place. No state with opposed spins and no net moment was sought.", "At a charge of −1 the defect can capture an electron from the conduction-band bottom, which frees 2.28 eV. The atoms then move, by 1.6 amu^½ Å in mass-weighted distance, and give 0.67 eV to phonons, so the emission peaks at 1.60 eV. Of that relaxation, 0.28 eV is the correction for the cell's size, mostly for the ions' polarisation beyond it. The motion and its forces are only those within the cell. By the forces that set off that motion, the phonons' mean energy is 67 meV, and so the Huang–Rhys factor is 10. That makes the band 0.50 eV wide at half its height in the cold, and 0.54 eV at 300 K. The two states' parabolas cross 0.96 eV up, which is the classical barrier to capture without light. Any error in HSE06's gap passes into these energies. Stiff modes rule the phonons' mean energy, so the Huang–Rhys factor is a lower bound. In our tests in GaN, this method's emission peaks were 0.15 to 0.9 eV too low.", "This method gives each carrier all of its band edge's move from r²SCAN to HSE06, or none of it, though a carrier may really take a part. Carriers that several atoms near the defect share are given none, which may leave the calculated state too low at a charge of +4, +3, +2 and 0. Carriers in a wide orbital are given all of it, which raises the calculated state by 0.6 eV at a charge of 0, and may be too much. So the energy at a charge of +3 or 0 turns on that, and isn't settled. That leaves the list of stable charges and the levels (+4/+3) and (+3/+2) unsettled.", "With the Fermi level at the valence-band top, Si on Mg's site and a distant vacancy of Si together seem to cost less, so there this vacancy may turn into such a pair. By this method a hole also traps itself in the perfect crystal, by 0.24 eV, so no more than the rest of its depth binds it to the defect.", "These numbers aren't settled, and are only for information. The charges that came out stable are +4, +3, +2, −1 and −2. With the Fermi level at the valence-band top, the formation energy came out at 1.96 eV at a charge of +3 and 4.73 eV at 0. Counted from the valence-band top, the runs put the level (+4/+3) at 0.31 eV, the level (+3/+2) at 0.34 eV and the level (+2/−1) at 0.89 eV.", "N₂ is taken as no richer than at 1000 K and 1 bar, and all else is at 0 K. With the Fermi level less than 0.51 eV below the conduction-band bottom its energy is below zero, so it would form until it had pushed the Fermi level back.", "The size correction reaches 1.9 eV, so the energy at a charge of +4 is less sure. By this method, the last hole at a charge of +4 and +3 is bound hardly more deeply, if at all, than one that traps itself in the perfect crystal, which gains 0.24 eV with its self-interaction avoided. So it may belong or pass to the host, and those charges may not be stable. Each charge's spin was chosen at a k-point that splits degenerate levels, and in PBEsol unless another came close there or a triplet was run as above, so a higher one may be the true one. Only the nearest neighbours are listed, so longer bonds may be left out. HSE06 often makes so wide a gap too narrow, by a few tenths of an eV or, in the widest, by over 2 eV, so levels may lie further from one edge or both than is given, and one just inside the true gap may be missed. The edges' error also passes into the formation energies of charged states, and of those with a shallow or localised carrier."]}, "run_times": {"this_property": ["Our DFT code, r²SCAN single point (72 atoms, 16 k-points): 9 s on 16 vCPUs (AMD EPYC).", "Our DFT code, HSE06 single point with band energies (72 atoms, 2×2×2 k-mesh, bands at 1 k-point): 2.9 min on 32 vCPUs (AMD EPYC).", "Our DFT code, r²SCAN single point with band energies (72 atoms, 3×3×3 k-mesh, bands at 4 k-points): 15 s on 16 vCPUs (AMD EPYC).", "Our DFT code, r²SCAN DFPT Γ-point phonons, permittivity and Born charges with their ground state (72 atoms, 16 k-points, further k-points of its own for the field's response): 6.1 min on 16 vCPUs (AMD EPYC).", "pydefect, finite-size charge corrections, 46 runs: 2 to 4 s each on 4 vCPUs, summing to 1.8 min.", "Our DFT code, r²SCAN relaxation of a supercell's atoms, to compare its spins, 2 runs (71 atoms, 1 k-point): 78 s (2 steps) and 2.8 min (spin-polarised, 5 steps) on 4 vCPUs (Intel Xeon).", "Its runs, timed or not, include those on the perfect crystal, and any on an element, but not those behind its hull of competing phases."]}}